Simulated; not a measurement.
{"formula": "Ca4Al6O12(SO4)", "space_group": "I-4", "property": "surface energy and band edges", "of": {"face": "(1 0 0)", "terminations": ["2 O, with 2 O at 0.12 Å and Ca at 0.51 Å beneath it as cut", "O, with O at 0.56 Å and O at 0.94 Å beneath it as cut"]}, "method": {"name": "r²SCAN on a slab", "program": "dft"}, "notes": ["The cut parts a slightly buckled plane of atoms, and a face that ends in the whole plane can have very different values.", "The cut breaks 5.8 Ca–O (2.29 to 2.64 Å) and 4.7 Al–O (1.73 to 1.76 Å) bonds per nm², for the two new faces together.", "The slab's two sides differ, so its energy and stress are their means, and any pair of numbers is in the order of the terminations.", "The slab is bare and stoichiometric. A learned potential (PET-OMat) chose its cut.", "The remaining notes are on the crystal's structure and ground state.", "The gap in r²SCAN is typically 20 to 30% too narrow, by our tests."], "caution": "Some of these results are doubtful; see the notes after them.", "structure": {"cell": {"a": 9.232, "c": 9.31}, "sites": [["Ca", "8g", 0.2032, 0.2689, 0.0317], ["Al", "2a", 0, 0, 0], ["Al", "2b", 0, 0, 0.5], ["Al", "8g", 0.0131, 0.2489, 0.7458], ["S", "2c", 0, 0.5, 0.25], ["O", "8g", 0.0156, 0.3697, 0.1585], ["O", "8g", 0.0283, 0.841, 0.9057], ["O", "8g", 0.0701, 0.1474, 0.5978], ["O", "8g", 0.1477, 0.663, 0.7008]], "relaxed_in": "r²SCAN", "starting_structure": "a calculated one from the Alexandria database", "slab": {"atoms": 135, "thickness_A": 23.1, "surface_cell": {"a": 9.23, "b": 9.31, "gamma": 90.0}}}, "values": {"mean_surface_energy_J_per_m2": null, "ionisation_energy_eV": null, "electron_affinity_eV": null}, "ground_state": {"method": "r²SCAN", "program": "dft", "energy_above_hull_meV_per_atom": 18, "magnetic_order": "none"}, "notes_on_the_results": {"notes": ["As cut, the slab has an electric field inside, from a polar cut or from charge that passes between its sides, and it wasn't relaxed. Another termination of this face needn't have one. Such a field tilts a slab's levels, and makes its energy depend on its thickness. So its figures are unreliable, and none is given as a value.", "The remaining notes are on the crystal's structure and ground state.", "Another structure of this formula, one from the Materials Project in space group Aem2, lies 8 meV per atom below the crystal."], "on_the_method": {"known_error": "None applies, since it gives no value."}}, "run_times": {"this_property": ["The learned potential PET-OMat, first guess at the structure, which DFT may not use (27 atoms): 14 s on 4 vCPUs (AMD EPYC).", "The learned potential PET-OMat, screening and relaxations of candidate slabs, 7 runs: from 2.6 min (at most 128 atoms, 1 face) to 14 min (at most 128 atoms, 12 faces) on 16 vCPUs, summing to 44 min.", "r²SCAN single point, 31 runs: from 11 s (27 atoms, 42 k-points) to 16 min (135 atoms, 35 k-points, cell with vacuum) on 16 vCPUs, summing to 1.9 h.", "r²SCAN single point, 5 runs (27 atoms): from 23 s (54 k-points) to 39 s (42 k-points) on 4 vCPUs (AMD EPYC), summing to 2.6 min.", "r²SCAN relaxation in a fixed cell, 2 runs (4 k-points, cell with vacuum): 74 s (81 atoms, 8 steps) and 3.1 min (135 atoms, 11 steps) on 16 vCPUs (AMD EPYC).", "r²SCAN single point with band energies (135 atoms, 6 k-points, bands at 17 k-points, cell with vacuum): 4.5 min on 16 vCPUs (AMD EPYC).", "r²SCAN single point with band energies, 2 runs (27 atoms, bands at 1 k-point): 10 s (16 k-points) and 13 s (3×3×3 k-mesh) on 4 vCPUs (AMD EPYC).", "HSE06 single point (27 atoms, 16 k-points): 14 s on 16 vCPUs (AMD EPYC).", "Together these used 45 vCPU-hours.", "These runs were for 9 cuts of its faces together."]}}